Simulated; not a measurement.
{"formula": "YRuRh2C", "space_group": "P4/mmm", "property": "electric field gradients and quadrupole couplings", "method": {"name": "r²SCAN", "program": "dft", "known_error": "In our tests on 74 crystals, 83 quadrupole couplings of various elements lay typically 10% from the measured ones, and within 25% four times in five, though small ones can be far off."}, "notes": ["The gradients are for atoms at rest. Vzz is the tensor's principal value of largest size. A coupling is the size of eQVzz/h, for the isotope's tabulated quadrupole moment Q (Stone, IAEA, INDC(NDS)-0833, 2021)."], "caution": "Some of these results are doubtful; see the notes after them.", "structure": {"cell": {"a": 4.161, "c": 4.113}, "sites": [["Y", "1a", 0, 0, 0], ["Ru", "1c", 0.5, 0.5, 0], ["Rh", "2e", 0, 0.5, 0.5], ["C", "1d", 0.5, 0.5, 0.5]], "relaxed_in": "r²SCAN", "starting_structure": "a calculated one from the Alexandria database"}, "values": {"sites": {"Y": {"Vzz_1e21_V_per_m2": 1.05, "asymmetry": 0.0}, "Ru": {"Vzz_1e21_V_per_m2": -3.68, "asymmetry": 0.0, "Vzz_axis": "along c (towards a neighbouring C)", "isotope": "101Ru", "quadrupole_coupling_size_MHz": 40.9, "highest_NQR_line_MHz": 12.3}, "Rh": {"Vzz_1e21_V_per_m2": 1.76, "asymmetry": 0.25}, "C": {"Vzz_1e21_V_per_m2": -0.9, "asymmetry": 0.0}}}, "ground_state": {"method": "r²SCAN", "program": "dft", "energy_above_hull_meV_per_atom": 38, "magnetic_order": "none"}, "notes_on_the_results": {"notes": ["By Löwdin's projections, Ru's d orbitals hold 7.34 electrons, and dxy + dx²−y² − (dxz + dyz)/2 − dz² is +0.61, with z along the axis of Vzz. These counts move charge from anions to cations, so they compare only between sites with like neighbours, and to about 0.03 electron. A positive imbalance makes Vzz more positive, but uneven p orbitals, which aren't counted, often outweigh it.", "At Y, Rh and C, a coarser mesh of k-points may change the gradient by up to a quarter, or by 0.04 × 10²¹ V/m² where it is small."]}, "run_times": {"this_property": ["r²SCAN single point with electric field gradients, 2 runs (5 atoms): 17 s (2,592 k-points) and 24 s (5,488 k-points) on 4 vCPUs.", "r²SCAN single point (5 atoms, 1,152 k-points): 10 s on 4 vCPUs (AMD EPYC).", "Together these used 3.4 vCPU-minutes."]}}